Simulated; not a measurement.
{"formula": "CuCrSbO6", "space_group": "P4_2nm", "property": "orbital make-up of the electronic states", "method": {"name": "r²SCAN+U (U = 3 eV on Cu and 1 eV on Cr), with Löwdin's projections of the states", "program": "our DFT code", "known_error": "In our tests on eleven compounds of Cr to Ni, VASP's U, which acts on other orbitals than our DFT code's, gave the d states 1 to 9 points more of the valence edge, in one made the lowest empty state another band's, and moved the d states' centre up by up to 0.4 eV and the anion's p down by up to 0.6 in the five where those were compared, while another choice of orbitals often changes a share by 10 to 60% of itself."}, "notes": ["Our DFT code projects the states on free atoms' orbitals, made orthogonal by Löwdin's method, and our own script averages over energy, so counts and shares are approximate.", "A shell's centre is the mean energy of the middle 80% of its filled states, over all its element's atoms, and its marks are the means around their 10% and 90% points. Its count includes its share of the bonds, so a formally empty shell has one too.", "What a shell has below the lowest energy that is counted, as in the 2s bands of N, O and F, is left out, so its count can be short.", "Energies are from the valence-band top, and states are counted down to −12 eV, or −17 for Sb 5s. A shell may have gaps between its marks, so its centre is a mean and needn't be a level. Weight in a distant band can pull a mark far out, and the centre too.", "The U lowers the filled states of the shell that it acts on and raises the empty ones, so these figures depend on its size.", "The shares of the highest filled and the lowest empty state are means over any states that are degenerate with them. Those within 0.3 eV can differ, since a flatter band nearby can outweigh that state.", "The rest of the states lies in shells that aren't named, such as most elements' outer s, or in no orbital, as between the atoms. Most metals' empty p shells aren't projected on, so their neighbours' counts and shares take in part of that weight.", "These states are calculated without spin–orbit coupling, which would split Sb 5p.", "The remaining notes are on the crystal's structure and ground state.", "In our tests on ten oxides and oxychlorides of divalent Cu, the gap in r²SCAN with a U missed measured ones by 0.4 eV on average, and was from 1.0 too narrow to 0.4 too wide.", "r²SCAN+U can choose the wrong magnetic order, or give one to a crystal that really has none."], "caution": "The crystal's structure or ground state is in some doubt; see the notes after the results.", "structure": {"cell": {"a": 4.513, "c": 9.052}, "sites": [["Cu", "2a", 0, 0, 0], ["Cr", "2a", 0, 0, 0.3329], ["Sb", "2a", 0, 0, 0.6654], ["O", "4c", 0.1921, 0.1921, 0.1711], ["O", "4c", 0.1934, 0.1934, 0.4949], ["O", "4c", 0.2044, 0.2044, 0.8315]], "relaxed_in": "r²SCAN+U (U = 3 eV on Cu and 1 eV on Cr)", "starting_structure": "a calculated one from the Alexandria database"}, "values": {"filled_shells": {"Cu 3d": {"electrons_per_atom": 8.9, "centre_eV": -5.25, "lower_mark_eV": -7.1, "upper_mark_eV": -2.8}, "Cr 3d": {"electrons_per_atom": 3.9, "centre_eV": -3.3, "lower_mark_eV": -6.1, "upper_mark_eV": -0.8}, "Sb 5s": {"electrons_per_atom": 0.7, "centre_eV": -8.61, "lower_mark_eV": -9.1, "upper_mark_eV": -4.9}, "Sb 5p": {"electrons_per_atom": 1.0, "centre_eV": -5.35, "lower_mark_eV": -7.0, "upper_mark_eV": -2.7}, "O 2p": {"electrons_per_atom": 5.0, "centre_eV": -3.25, "lower_mark_eV": -6.5, "upper_mark_eV": -1.0}}, "shares_within_0.3_eV_of_the_valence_band_top_percent": {"O 2p": 61, "Cr 3d": 32, "Cu 3d": 3, "Sb 5p": 1, "the rest": 3}, "shares_within_0.3_eV_of_the_conduction_band_bottom_percent": {"Cu 3d": 39, "O 2p": 33, "Cr 3d": 19, "Sb 5p": 1, "Sb 5s": 1, "the rest": 7}, "shares_of_the_highest_filled_state_percent": {"O 2p": 63, "Cr 3d": 29, "Cu 3d": 6, "the rest": 3}, "shares_of_the_lowest_empty_state_percent": {"Cu 3d": 53, "O 2p": 24, "Cr 3d": 11, "Sb 5s": 1, "Sb 5p": 1, "the rest": 10}}, "ground_state": {"method": "r²SCAN+U", "program": "our DFT code", "energy_above_hull_meV_per_atom": 99, "magnetic_order": "ferrimagnetic"}, "notes_on_the_results": {"notes": ["The remaining notes are on the crystal's structure and ground state.", "The electrons with a U may settle in several states, and this is the lowest that a search found in this cell."]}, "run_times": {"this_property": ["Our DFT code, r²SCAN+U single point with density of states (18 atoms, 196 k-points, 864-point k-mesh for the density of states, spin-polarised): 70 s on 16 vCPUs (AMD EPYC)."]}}